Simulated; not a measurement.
{"formula": "GdPt", "space_group": "Pnma", "property": "relaxed structure and ground state", "method": {"name": "B3LYP", "program": "dft", "in_general": "The crystal is relaxed with density functional theory in a plane-wave PAW code, using B3LYP, a hybrid functional that was fitted to molecules, with a fifth of exact exchange, with spin. DFT starts from a learned potential's guess (PET-MAD or PET-OMat) where that lies near the starting structure, and from the starting structure too where the guess goes far. A few collinear magnetic orders are tried wherever a moment survives, and the relaxation keeps the starting symmetry unless such an order lowers it. All this is at 0 K, for perfectly ordered crystals, without zero-point energy, spin–orbit coupling, a Hubbard U or long-range dispersion forces. Here r²SCAN relaxes each crystal first and searches its magnetic orders. B3LYP then relaxes it again on a coarser k-mesh, and its energy is corrected to the usual mesh by the change that r²SCAN shows between the two. In HSE06, where we tested it, that leaves an error of about 2 meV per atom in an insulator, and up to 20 in a metal. Where both functionals give a crystal no moments and a gap of over 0.15 eV, and r²SCAN shows that the coarser mesh displaces its structure, that is corrected in the same way."}, "notes": ["B3LYP began from r²SCAN's result, and ran on a coarser k-mesh. Its energy is corrected to the usual mesh by the change that r²SCAN shows between the two, which in a metal leaves it uncertain by 5 to 20 meV per atom."], "structure": {"cell": {"a": 7.243, "b": 4.603, "c": 5.686}, "sites": [["Gd", "4c", 0.1831, 0.25, 0.1408], ["Pt", "4c", 0.0452, 0.25, 0.658]], "relaxed_in": "B3LYP", "starting_structure": "a measured one from the Crystallography Open Database", "before_relaxation": {"space_group": "Pnma", "cell": {"a": 7.164, "b": 4.458, "c": 5.574}, "sites": [["Gd", "4c", 0.185, 0.25, 0.144], ["Pt", "4c", 0.04, 0.25, 0.653]]}}, "values": {"volume_Å3_per_atom": 23.7, "density_g_per_cm3": 12.34, "formation_energy_eV_per_atom": -1.481, "band_gap_eV": 0.0, "magnetic_order": "ferromagnetic", "net_spin_moment_μB_per_formula_unit": 7.09, "largest_atomic_spin_moment_μB": 7.03}, "measured": ["Measured at an unlisted temperature: a = 7.164 Å, b = 4.458 Å and c = 5.574 Å (Acta Crystallographica 14, 946, 1961; COD 2310168). The relaxed volume is 6.5% larger. In the measured cell, the relaxed fractional coordinates put every atom within 0.05 Å of its measured place."], "notes_on_the_results": {"notes": ["Relaxed GdPt: space group Pnma, 8 atoms in the primitive cell, 23.70 Å³ per atom, 12.34 g/cm³", "Neighbours: Gd has 7 Pt at 2.92 to 3.13 Å and 8 Gd (4 at 3.78, 2 at 3.83 and 2 at 3.86 Å). Pt has 7 Gd at 2.92 to 3.13 Å and 2 Pt at 2.99 Å.", "Formation energy: −1.481 eV per atom, from ferromagnetic hcp Gd (space group P6_3/mmc) and fcc Pt (space group Fm-3m, ferromagnetic in the lowest state that our search found in B3LYP, unlike the real metal).", "Magnetism: undecided, since B3LYP can't rank its best parallel and opposed orders. The results here are for the one that is ferromagnetic, with a net moment of 7.09 μB per formula unit (μ₀M = 1.743 T). The moments within atomic spheres, whose radii are about 0.4 of each atom's shortest bond and so grow with it, are Gd 7.03, Pt −0.06 μB. r²SCAN searched the magnetic orders from 13 collinear starts, and its best with opposed spins was then relaxed in B3LYP too. In B3LYP that lies 5.6 meV per Gd above parallel spins, give or take 40 on these k-meshes, which is too little to rank them. In r²SCAN itself, the best order with opposed spins lies 4.0 meV per Gd above parallel spins.", "r²SCAN had relaxed the crystal to 22.61 Å³ per atom.", "Band gap (B3LYP): none, so it is a metal."]}, "run_times": {"this_calculation": ["r²SCAN single point, 9 runs (8 atoms, spin-polarised): from 12 s (90 k-points) to 32 s (180 k-points, light settings) on 4 vCPUs (AMD EPYC), summing to 2.7 min.", "r²SCAN single point, 13 runs (spin-polarised): from 10 s (16 atoms, 90 k-points, light settings) to 81 s (16 atoms, 96 k-points, light settings) on 16 vCPUs, summing to 6.5 min.", "r²SCAN relaxation, 3 runs (8 atoms, spin-polarised): from 16 s (200 k-points, 5 steps) to 50 s (480 k-points, 4 steps) on 16 vCPUs (AMD EPYC), summing to 1.7 min.", "B3LYP single point, 4 runs (8 atoms, 90 k-points, spin-polarised): 2.6 to 6.1 min each on 16 vCPUs, summing to 15 min.", "PBEsol+U single point, 4 runs (8 atoms, 18 k-points, spin-polarised): 5 to 6 s each on 4 vCPUs (AMD EPYC), summing to 22 s.", "PBEsol+U search for the lowest filling of the orbitals, 2 runs (8 atoms, 18 k-points, spin-polarised, light settings): 15 to 19 s each on 4 vCPUs (AMD EPYC).", "B3LYP relaxation, 2 runs (8 atoms, 90 k-points, spin-polarised, 6 steps): 11 to 21 min each on 16 vCPUs (AMD EPYC).", "Together these used 15 vCPU-hours."]}}